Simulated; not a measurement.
{"formula": "Ca3InSn3", "space_group": "C2/m", "property": "relaxed structure and formation energy", "method": {"name": "r²SCAN", "program": "dft", "known_error": "On alloys and other crystals with few anions or none in our tests, it missed measured formation enthalpies by 0.05 eV per atom and volumes by 1.5% on average. Its competing phases and elements may have used any of our builds. Put on one zero, their energies agreed within 0.13 meV per atom in nine of ten, but about one magnetic run in fifty ended in another state."}, "notes": ["A learned potential took the relaxation's first steps, and DFT finished it. No distortion of lower symmetry was looked for, except any that an order of spins or orbitals brings, so the crystal may be unstable against one.", "The values with spin–orbit coupling rest on a further run, with no atom moved. All the others leave it out.", "The hull is built from a list of measured and predicted phases of these elements, in the same method. Most of those were relaxed by a learned potential and then loosely by DFT, which in a few left the potential's cell as it was.", "The states at the Fermi level are averaged over about 0.1 eV.", "A label such as Ca1 counts that element's sites, in the structure's order.", "The formation energy is relative to fcc Ca, tetragonal In and grey Sn.", "Our list of phases has no other structure of this formula, so none was compared.", "r²SCAN puts grey tin, the reference for Sn, about 0.1 eV per atom too far below white tin, the metal (against the real difference in Mehl et al., arXiv:2010.07168). So a metal's formation energy can be about 0.1 eV too high for each Sn atom, as our fit to measured intermetallics also finds, with a wide scatter. That changes its energy above the hull only where elemental Sn is a competing phase."], "caution": "Some of these results are doubtful; see the notes after them.", "structure": {"cell": {"a": 11.823, "b": 4.812, "c": 15.144, "beta": 107.26}, "sites": [["Ca", "4i", 0.0105, 0, 0.3751], ["Ca", "4i", 0.1062, 0, 0.9248], ["Ca", "4i", 0.221, 0, 0.2232], ["In", "4i", 0.2877, 0, 0.6139], ["Sn", "4i", 0.3637, 0, 0.4459], ["Sn", "4i", 0.3881, 0, 0.9249], ["Sn", "4i", 0.4991, 0, 0.2238]], "relaxed_in": "r²SCAN", "before_relaxation": {"source": "a calculated one from the Alexandria database", "space_group": "C2/m", "cell": {"a": 11.869, "b": 4.843, "c": 15.135, "beta": 107.13}, "sites": [["Ca", "4i", 0.0118, 0, 0.3752], ["Ca", "4i", 0.107, 0, 0.9247], ["Ca", "4i", 0.2204, 0, 0.2226], ["In", "4i", 0.2861, 0, 0.6156], ["Sn", "4i", 0.3652, 0, 0.4467], ["Sn", "4i", 0.3871, 0, 0.9252], ["Sn", "4i", 0.4966, 0, 0.2233]]}}, "values": {"formation_energy_eV_per_atom": -0.636, "energy_above_hull_meV_per_atom": 37, "cohesive_energy_eV_per_atom": 3.27, "band_gap_eV": 0.0, "states_at_fermi_level_per_eV_per_atom": 0.4, "unenhanced_sommerfeld_coefficient_mJ_per_K2_per_mol_of_atoms": 0.93, "density_g_per_cm3": 4.77, "volume_Å3_per_atom": 29.39, "magnetic_order": "none", "formation_energy_with_spin_orbit_eV_per_atom": -0.638, "band_gap_with_spin_orbit_eV": 0.0, "states_at_fermi_level_with_spin_orbit_per_eV_per_atom": 0.4, "dimensions_of_bonding": 3, "is_polar": false, "nearest_neighbours_Å": {"Sn–Sn": 2.93, "In–Sn": 2.94, "Ca–Sn": 3.28}, "neighbours": {"Ca1": "6 Sn (2 at 3.30, 2 at 3.33 and 2 at 3.60 Å), 3 In (2 at 3.36 and 1 at 3.58 Å) and 2 Ca at 3.86 Å [1 more Sn at 3.99 Å]", "Ca2": "7 Sn at 3.28 to 3.53 Å and 2 Ca at 3.85 and 3.86 Å", "Ca3": "6 Sn (2 at 3.28, 2 at 3.29 and 2 at 3.56 Å), 2 In at 3.47 Å and 2 Ca at 3.85 and 3.86 Å", "In": "4 Sn (1 at 2.94, 1 at 2.95 and 2 at 2.98 Å) and 5 Ca (2 at 3.36, 2 at 3.47 and 1 at 3.58 Å)", "Sn1": "3 In (1 at 2.94 and 2 at 2.98 Å), 1 Sn at 3.15 Å and 5 Ca (1 at 3.29, 2 at 3.33 and 2 at 3.60 Å) [1 more Ca at 3.99 Å]", "Sn2": "2 Sn at 2.93 and 2.94 Å (95° apart) and 7 Ca at 3.28 to 3.53 Å", "Sn3": "1 Sn at 2.94 Å, 1 In at 2.95 Å and 7 Ca at 3.28 to 3.56 Å"}, "lowest_mixture_of_other_formulas": [{"formula": "CaSn", "space_group": "Cmcm", "share_of_atoms": 0.571, "formation_energy_eV_per_atom": -0.75, "structure_is_from": "the Materials Project"}, {"formula": "CaIn2", "space_group": "P6_3/mmc", "share_of_atoms": 0.214, "formation_energy_eV_per_atom": -0.594, "structure_is_from": "the Materials Project"}, {"formula": "CaSn2", "space_group": "R-3m", "share_of_atoms": 0.214, "formation_energy_eV_per_atom": -0.548, "structure_is_by_analogy": true}], "energy_above_that_mixture_meV_per_atom": 37}, "notes_on_the_results": {"notes": ["In a separate calculation of its elastic constants at 0 K, a strain lowered the structure's energy, so it came out mechanically unstable. These values are for it undistorted.", "The relaxed crystal is itself among the listed phases, one from Alexandria.", "No lower state came from starting with parallel or opposed spins."]}, "run_times": {"relaxation_and_ground_state": ["The learned potential PET-MAD, first guess at the structure, which DFT may not use (14 atoms): 11 s on 4 vCPUs (Intel Xeon).", "r²SCAN single point (14 atoms, 30 k-points, spin-polarised): 36 s on 4 vCPUs (AMD EPYC).", "r²SCAN single point, 11 runs: from 7 s (14 atoms, 108 k-points, light settings) to 44 s (28 atoms, 60 k-points, spin-polarised, light settings) on 16 vCPUs (AMD EPYC), summing to 3.2 min.", "r²SCAN relaxation (14 atoms, 120 k-points, 6 steps): 24 s on 16 vCPUs (AMD EPYC).", "r²SCAN single point with band energies (14 atoms, 120 k-points, bands at 168 k-points): 32 s on 16 vCPUs (AMD EPYC).", "r²SCAN single point with density of states (14 atoms, 54 k-points, 432-point k-mesh for the density of states): 30 s on 16 vCPUs (AMD EPYC).", "r²SCAN+SOC single point with density of states (14 atoms, 54 k-points, 432-point k-mesh for the density of states): 93 s on 16 vCPUs (AMD EPYC).", "Together these used 1.7 vCPU-hours."]}}